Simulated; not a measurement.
{"formula": "HfV2O7", "space_group": "Pa-3", "property": "point defect", "of": {"defect": "interstitial H"}, "method": {"name": "DD-RSH-CAM supercell at one k-point, with the atoms held where r²SCAN left them after a search in PBEsol, and corrected for its size", "program": "Our DFT code for the hybrid's energies, with VASP 6.6.1 for the search and the defect's orbitals, our DFT code for the band gap and the permittivities, and pydefect 0.10.1 for the correction", "known_error": "This sort of defect wasn't checked systematically, but donors' levels deeper than 0.1 eV were 0.4 eV from measured ones on average, and anion vacancies' 0.2 eV. Those checks against measurement, and any on this hybrid's levels in the notes, took its energies from VASP, and weren't repeated with our DFT code's, which are used here."}, "notes": ["Charges from +1 to −1 were calculated, in a supercell of 80 atoms whose images lie 12.6 Å apart. There, at one mean-value k-point, away from Γ, VASP relaxed twelve defect structures with PBEsol, and then, with r²SCAN, the best at each charge that the defect held. A relaxation stops, often at its first step in the second functional, once it is predicted to gain under 4 meV more in the first or 8 meV in the second, and that gain is counted. One that runs out of steps may have up to 50 meV left. The size correction (after Kumagai and Oba) uses a static permittivity of 14.4.", "Only its likeliest places were calculated, so a lower one may have been missed. Only the nearest neighbours are listed, so longer bonds may be left out.", "The remaining notes are on the crystal's structure and ground state.", "In our tests on thirteen oxides of pentavalent V, the gap in r²SCAN was from 13% narrower than the measured one to 30% wider, and more often wider."], "caution": "Some of these results are doubtful; see the notes after them.", "structure": {"cell": {"a": 8.874}, "sites": [["Hf", "4a", 0, 0, 0], ["V", "8c", 0.3854, 0.3854, 0.3854], ["O", "4b", 0.5, 0.5, 0.5], ["O", "24d", 0.0634, 0.7039, 0.4078]], "relaxed_in": "r²SCAN", "starting_structure": "a calculated one from the Materials Project"}, "values": {"host_band_gap_eV": 6.08, "stable_charges": [1, 0], "transition_levels": [{"charges": "+1/0", "above_valence_band_eV": 3.36, "below_conduction_band_eV": 2.72}]}, "ground_state": {"method": "r²SCAN", "program": "our DFT code", "energy_above_hull_meV_per_atom": 0, "magnetic_order": "none"}, "notes_on_the_results": {"notes": ["VASP then ran DD-RSH-CAM on three of the defect's structures and on the perfect cell, with the atoms held. Those are the states that were stable in r²SCAN or might become so, and the hybrid hasn't tested any other charge. The valence-band top is the perfect cell's highest level, moved by r²SCAN's step from its k-point to the true top, and the gap of 6.1 eV is DD-RSH-CAM's by our DFT code. These values leave out spin–orbit coupling, which hardly changes the ground state's gap. DD-RSH-CAM's share of exact exchange falls from 100% at short range to 26% at long range, which is the inverse of the crystal's electronic permittivity, and is half way between at 0.4 Å. Where a band edge is made of d levels whose shell isn't full, DD-RSH-CAM's gap can be far too wide: by 1 to 3 eV in the monoxides from MnO to NiO (Liu et al., 2020, J. Phys.: Condens. Matter 32, 015502). In our tests it is 0.7 eV too wide in TiO₂, whose shell is empty, and in LiCoO₂, whose cobalt has no moment, it is 6.5 eV where HSE06 gives 4.2. Our DFT code then ran each of VASP's DD-RSH-CAM supercells again, with its own PAW files, starting from VASP's spins, and sought no other spin. The hybrid's energies and forces, the potentials for its size corrections and the perfect cell's levels are all our DFT code's. VASP's runs give only the shapes and heights of the defect's orbitals, which decide whether a state counts, and the atoms' shares of the spin.", "As the Fermi level rises through the gap, the defect's charge goes from +1 to 0. (+1/0) lies 3.36 eV above the valence-band top and 2.72 eV below the conduction-band bottom. No negative state was found to be stable in the gap.", "Counting from the valence-band top, the study from r²SCAN's energies, in HSE06's gap of 4.1 eV, has (+1/0) at 3.34 eV. That puts (+1/0) 0.80 eV below HSE06's conduction-band bottom.", "At a charge of +1, it has 1 O at 0.98 Å. At a charge of 0, with one unpaired electron and 96% of the atoms' spin on one V, it has 1 O at 0.97 Å.", "At a charge of 0, DD-RSH-CAM leaves a force of 2.2 eV/Å, net of any in the perfect cell, on an atom, so that state might gain up to some tenths of an eV by relaxing."]}, "run_times": {"this_property": ["Our DFT code, r²SCAN DFPT permittivity and Born charges with their ground state (40 atoms, 3×3×3 k-mesh, further k-points of its own for the field's response): 38 s on 16 vCPUs (AMD EPYC).", "Our DFT code, RPA@r²SCAN dielectric matrix at one q-point with its ground state (40 atoms, 1 k-point, 2,915 empty bands, 100 eV screening cutoff): 3.0 min on 16 vCPUs (AMD EPYC).", "Our DFT code, DD-RSH-CAM single point (40 atoms, 3×3×3 k-mesh): 5.0 min on 16 vCPUs (AMD EPYC).", "Our DFT code, DD-RSH-CAM's screened stand-in single point with band energies (40 atoms, 3×3×3 k-mesh, bands at 1 k-point): 3.9 min on 32 vCPUs (AMD EPYC).", "Our DFT code, HSE06 single point with band energies (40 atoms, 3×3×3 k-mesh, bands at 1 k-point): 2.8 min on 32 vCPUs (AMD EPYC).", "Our DFT code, r²SCAN single point with band energies (40 atoms, 32 k-points, bands at 4 k-points): 17 s on 4 vCPUs (AMD EPYC 9R45).", "Our DFT code, r²SCAN DFPT Γ-point phonons, permittivity and Born charges with their ground state (40 atoms, 3×3×3 k-mesh, further k-points of its own for the field's response): 12 min on 4 vCPUs (Intel Xeon Platinum 8259CL).", "pydefect, finite-size charge corrections, 16 runs: 2 to 4 s each on 4 vCPUs (AMD EPYC), summing to 39 s.", "Our DFT code, DD-RSH-CAM single point of a supercell, 4 runs (1 k-point): from 4.5 min (81 atoms) to 24 min (81 atoms, spin-polarised) on 4 vCPUs (Intel Xeon), summing to 43 min.", "Its runs, timed or not, include those on the perfect crystal, and the semilocal search for the defect's structures."]}}